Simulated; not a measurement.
{"material": "amorphous La₅₃Ti₃₃Si₁₄ oxide", "nominal_atomic_percent": {"La": 19.38, "O": 63.44, "Si": 5.12, "Ti": 12.07}, "how_its_cells_were_made": "The learned potential PET-MAD-S 1.6 cooled 6 melts of about 99 atoms (starting temperature 3500 to 4000 K) at 77 to 89 K/ps, with its pressure corrected to DFT's, to 45% of their starting temperature, and then to 300 K in a few ps. VASP, in r²SCAN+rVV10 without spin, then relaxed each glass's atoms and volume at 0 K. Springs kept the hot anions from pairing. So fast a quench leaves more disorder than a real glass has, and the composition may really crystallise or unmix.", "cell": "Number 4 of 6. One cell's values scatter about the glass's.", "atoms_in_the_cell": {"La": 20, "O": 64, "Si": 5, "Ti": 12}, "structure": {"method": "A learned potential's quench, last relaxed in r²SCAN+rVV10 by our DFT code.", "cubic_cell_side_angstrom": 11.276, "positions_angstrom": {"La": [[9.73, 3.8, 10.47], [4.26, 8.47, 8.1], [9.41, 7.92, 4.31], [5.32, 6.73, 4.48], [1.4, 8.76, 10.34], [10.56, 7.4, 7.82], [7.32, 5.28, 1.37], [1.22, 2.71, 7.99], [5.54, 10.75, 4.64], [10.34, 11.25, 9.28], [4.25, 10.92, 0.75], [1.24, 1.9, 0.7], [4.55, 3.3, 6.36], [0.85, 10.12, 6.03], [8.42, 11.08, 2.37], [4.23, 7.05, 0.85], [1.3, 5.85, 4.84], [7.4, 8.9, 10.27], [4.5, 3.1, 10.23], [10.58, 1.98, 4.54]], "O": [[0.4, 7.79, 5.72], [2.84, 5.13, 1.88], [2.23, 4.74, 6.86], [4.17, 2.31, 1.44], [2.96, 1.24, 10.52], [7.1, 10.65, 6.42], [0.14, 6.09, 2.55], [2.29, 6.56, 10.93], [0.63, 4.22, 0.33], [1.88, 7.28, 8.35], [4.7, 9.57, 2.71], [1.69, 0.32, 8.15], [8.85, 5.88, 3.22], [6.79, 10.76, 0.39], [10.24, 10.24, 4.61], [10.07, 0.37, 6.82], [4.39, 6.02, 8.18], [7.93, 11.16, 9.2], [7.81, 5.49, 10.22], [10.22, 9.19, 1.74], [8.02, 2.54, 9.34], [7.18, 7.13, 8.15], [1.38, 1.19, 5.32], [10.07, 5.8, 6.07], [6.13, 0.93, 2.64], [6.08, 4.11, 8.4], [5.47, 7.58, 10.18], [0.22, 9.43, 8.28], [9.54, 4.15, 1.54], [5.34, 5.17, 10.97], [2.33, 0.18, 2.29], [10.85, 4.13, 3.91], [9.82, 8.97, 10.39], [11.24, 2.1, 9.88], [4.49, 11.0, 7.42], [5.34, 8.53, 6.0], [2.46, 4.16, 9.51], [3.07, 10.46, 4.66], [10.9, 0.68, 2.41], [0.67, 10.78, 0.16], [5.53, 0.9, 9.63], [3.6, 2.21, 8.03], [8.33, 3.94, 7.07], [3.08, 7.47, 3.88], [2.12, 2.73, 3.13], [7.42, 7.12, 5.42], [6.27, 9.47, 8.38], [8.99, 8.89, 6.64], [8.42, 7.53, 0.82], [4.2, 1.72, 4.63], [3.78, 4.69, 4.5], [5.86, 6.67, 2.36], [8.49, 0.98, 4.5], [11.08, 7.06, 0.18], [6.55, 1.92, 7.16], [3.45, 9.96, 9.8], [10.46, 4.89, 8.47], [9.02, 1.06, 0.14], [1.05, 9.37, 3.4], [5.7, 3.71, 2.8], [2.64, 8.94, 1.24], [10.79, 3.26, 6.49], [7.7, 9.65, 3.98], [6.62, 2.52, 0.56]], "Si": [[9.88, 4.49, 6.98], [10.14, 5.02, 2.78], [7.31, 3.09, 8.0], [9.88, 8.11, 0.53], [5.76, 2.33, 1.94]], "Ti": [[0.49, 10.42, 2.0], [7.42, 0.99, 10.66], [3.33, 0.39, 8.81], [2.9, 9.13, 3.19], [2.65, 5.61, 8.44], [1.17, 5.77, 0.89], [3.59, 3.8, 2.89], [7.18, 8.34, 6.74], [6.25, 5.88, 9.43], [2.64, 1.01, 4.04], [6.26, 0.04, 8.03], [8.87, 10.87, 5.7]]}}, "density": {"method": "The volume that VASP's r²SCAN+rVV10 gave after the learned potential's quench.", "known_error": "It was 4% from the measured density (root mean square) in 45 oxide glasses and dense films.", "g_per_cm3": 5.23}, "thermal_conductivity": {"method": "Calculated by the harmonic theory of Allen and Feldman, in r²SCAN+rVV10 without spin, by our plane-wave PAW DFT code. That relaxed the cell's atoms again at its volume, to 0.003 eV/Å, and found its force constants by perturbation theory, at 500 eV and Γ. They were interpolated to 4×4×4 wavevectors, with the long-ranged forces of the Born charges. A mode's diffusivity sums its couplings to the others by the heat flux, and we gave that sum's delta function a Gaussian's standard deviation of 1 meV, which is four spacings of the lower half of the modes. The modes have Bose–Einstein statistics, and the structure is frozen at every temperature. Anharmonicity, the long free paths of sound waves, any electrons' heat and a film's interfaces are left out.", "known_error": "It usually reads low, and it failed its check on films. For about 55 bulk oxide glasses at room temperature, it gave a median 0.8 of the measured value, and 0.65 to 1.1 for eight in ten. About a quarter of those were measured as diffusivities, which we multiplied by our own heat capacities. For 19 oxide and nitride films the median was 0.8 too, but that range was 0.5 to 1.6, and it predicted the changes between one laboratory's films no better than assuming none. In–Zn and In–Ga–Zn oxides read 0.45 to 0.75, and no oxide of Hf or Zr could be checked. Other temperatures are nearly unchecked, and the cold values can be much lower still, as Si₃N₄'s was at 100 K.", "cautions": ["Some of these results are doubtful; see the notes after them."], "at_300_k_w_per_m_k": 0.745, "along_x_y_and_z_at_300_k_w_per_m_k": [0.765, 0.784, 0.684], "by_temperature_w_per_m_k": {"100 K": 0.393, "150 K": 0.529, "200 K": 0.627, "250 K": 0.696, "300 K": 0.745, "400 K": 0.804, "500 K": 0.837, "600 K": 0.857}, "notes_on_the_results": {"cautions": ["In this cell, some interpolated modes away from Γ are imaginary, and are left out."]}}, "dielectric_response": {"method": "Perturbation theory in r²SCAN+rVV10 by our DFT code, on a shifted 2×2×2 mesh, with the ions' part from the harmonic modes at Γ. One soft mode can dominate that part in a cell.", "known_error": "These weren't themselves checked against measurements. In 356 oxide cells both constants were a median 2% above those of a method in VASP, whose static constant erred by about 25% against measured oxides. That one was 1.6 to 1.8 times too high for five of nine films with much La or Zr, and only 0.4 to 0.6 of the four highest measured constants, those of Nb₂O₅, SrTa₂O₆, LaLuO₃ and a bismuth borate.", "electronic_dielectric_constant": 4.18, "static_dielectric_constant": 21.8, "mean_born_charges_e": {"La": 4.2, "O": -2.4, "Si": 3.29, "Ti": 4.43}}, "run_times": ["r²SCAN+rVV10 relaxation, perturbation theory with a field and Allen–Feldman sums in our DFT code (101 atoms): 494 s on 16 vCPUs (AMD EPYC)."]}